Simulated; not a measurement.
{"formula": "CaPdIn2", "space_group": "Cmcm", "property": "phonon spectrum", "method": {"name": "harmonic phonons by finite displacements in r²SCAN", "program": "The DFT code for the forces and phonopy 4.13 for the interpolation, with our own scripts for the force constants and sums", "known_error": "In our tests on crystals that r²SCAN makes metals without moments, the entropy at 298 K was typically 2% from the measured one and at worst 13% too low (13 crystals), the highest optical frequency at Γ, without any longitudinal shift, typically 4% and at worst 14% (14), and the zone's boundary wasn't tested."}, "notes": ["The force constants are from frozen waves at 12 distinct wavevectors, on a superlattice that is at least 15 Å across.", "The electrons are smeared by 0.15 eV, which weakens any anomaly that comes from the Fermi surface.", "The sums over the modes are given whether or not the crystal survives to each temperature, and leave out anharmonicity, thermal expansion and the electrons' part.", "The k-points can move a metal's low modes far: in our tests a denser mesh raised one by half in one metal, and made a large imaginary one real in another.", "An instability that the Fermi surface causes between the calculated wavevectors could be missed, as could a weak one to a uniform strain.", "The Debye temperature is that of a Debye spectrum with the same mean frequency, and can lie far from the usual one, which rests on the sound waves.", "The dispersion's lines are in the reciprocal axes of the conventional cell, and run from Γ up to the wave that doubles the primitive cell. A point with * is interpolated, which is least sure for the lowest branches, and can make a real mode imaginary.", "Wavevectors q are in the reciprocal axes of the conventional cell. After ≡ comes the shortest equivalent one."], "values": {"has_imaginary_modes": false, "highest_frequency_cm-1": 196, "optical_frequencies_at_gamma_cm-1": [73, 78, 87, 88, 93, 105, 110, 115, 118, 123, 132, 136, 138, 146, 149, 153, 158, 159, 161, 181, 191], "frequencies_at_zone_boundary_cm-1": {"q = (0, 0, 1/2)": [43, 43, 54, 54, 76, 76, 102, 102, 102, 102, 111, 111, 121, 121, 142, 142, 145, 145, 153, 153, 169, 169, 187, 187], "q = (1, 0, 0) ≡ (0, 1, 0)": [51, 54, 61, 61, 78, 84, 90, 92, 94, 97, 116, 117, 117, 130, 138, 141, 143, 145, 147, 152, 164, 170, 186, 196], "q = (1/2, 1/2, 0)": [52, 66, 69, 71, 80, 83, 91, 91, 99, 103, 104, 104, 118, 124, 135, 135, 146, 146, 158, 166, 172, 175, 186, 191], "q = (1, 0, 1/2) ≡ (0, 1, 1/2)": [60, 60, 63, 63, 76, 76, 95, 95, 98, 98, 109, 109, 123, 123, 134, 134, 142, 142, 160, 160, 165, 165, 193, 193], "q = (1/2, 1/2, 1/2)": [67, 67, 72, 72, 81, 81, 85, 85, 101, 101, 102, 102, 115, 115, 142, 142, 153, 153, 158, 158, 171, 171, 188, 188]}, "dispersion_cm-1": {"(ζ, 0, 0)": {"ζ = 0": [0, 0, 0, 73, 78, 87, 88, 93, 105, 110, 115, 118, 123, 132, 136, 138, 146, 149, 153, 158, 159, 161, 181, 191], "ζ = 1/4*": [34, 48, 68, 74, 75, 83, 89, 92, 96, 103, 109, 113, 115, 123, 138, 144, 148, 150, 156, 160, 162, 169, 186, 187], "ζ = 1/2*": [56, 63, 64, 74, 82, 88, 91, 92, 93, 105, 105, 110, 115, 126, 134, 134, 145, 146, 157, 167, 168, 178, 188, 190], "ζ = 3/4*": [57, 65, 66, 66, 83, 86, 88, 89, 96, 97, 100, 107, 120, 126, 132, 138, 147, 155, 156, 164, 164, 169, 187, 193], "ζ = 1": [51, 54, 61, 61, 78, 84, 90, 92, 94, 97, 116, 117, 117, 130, 138, 141, 143, 145, 147, 152, 164, 170, 186, 196]}, "(0, ζ, 0)": {"ζ = 0": [0, 0, 0, 73, 78, 87, 88, 93, 105, 110, 115, 118, 123, 132, 136, 138, 146, 149, 153, 158, 159, 161, 181, 191], "ζ = 1/4*": [15, 18, 29, 72, 76, 84, 88, 92, 103, 107, 118, 118, 126, 128, 137, 139, 146, 149, 150, 156, 161, 164, 183, 190], "ζ = 1/2*": [30, 34, 55, 70, 71, 77, 89, 92, 99, 101, 117, 121, 123, 130, 132, 141, 147, 148, 149, 152, 163, 167, 185, 191], "ζ = 3/4*": [45, 46, 66, 66, 75, 76, 92, 93, 94, 97, 116, 119, 120, 129, 135, 141, 144, 147, 148, 152, 164, 169, 186, 194], "ζ = 1": [51, 54, 61, 61, 78, 84, 90, 92, 94, 97, 116, 117, 117, 130, 138, 141, 143, 145, 147, 152, 164, 170, 186, 196]}, "(0, 0, ζ)": {"ζ = 0": [0, 0, 0, 73, 78, 87, 88, 93, 105, 110, 115, 118, 123, 132, 136, 138, 146, 149, 153, 158, 159, 161, 181, 191], "ζ = 1/8*": [12, 15, 20, 71, 76, 89, 90, 94, 104, 109, 115, 116, 125, 132, 134, 138, 144, 152, 153, 159, 161, 161, 182, 190], "ζ = 1/4*": [23, 29, 38, 65, 71, 91, 95, 95, 102, 108, 111, 114, 124, 127, 137, 139, 142, 151, 152, 159, 162, 165, 183, 190], "ζ = 3/8*": [34, 42, 49, 63, 64, 87, 98, 99, 102, 106, 108, 115, 118, 126, 138, 141, 145, 148, 150, 156, 167, 168, 185, 188], "ζ = 1/2": [43, 43, 54, 54, 76, 76, 102, 102, 102, 102, 111, 111, 121, 121, 142, 142, 145, 145, 153, 153, 169, 169, 187, 187]}}, "density_of_states": {"bin_width_cm-1": 10, "percent_of_modes": [0, 0, 0, 1, 2, 4, 6, 7, 7, 11, 7, 8, 4, 8, 7, 8, 9, 3, 7, 2]}, "mean_frequency_cm-1": 118, "mean_frequency_by_element_cm-1": {"Ca": 150, "Pd": 113, "In": 105}, "debye_temperature_of_the_mean_frequency_K": 227, "widest_gap_cm-1": 0, "zero_point_energy_meV_per_atom": 22.0, "vibrational_free_energy_meV_per_atom": {"50 K": 21, "100 K": 15, "200 K": -10, "298 K": -48, "600 K": -206, "1000 K": -476}, "vibrational_entropy_J_per_K_mol_atoms": {"50 K": 5.7, "100 K": 16.5, "200 K": 31.6, "298 K": 41.1, "600 K": 58.3, "1000 K": 71.0}, "isochoric_heat_capacity_J_per_K_mol_atoms": {"50 K": 11.1, "100 K": 19.5, "200 K": 23.3, "298 K": 24.2, "600 K": 24.8, "1000 K": 24.9}, "isochoric_specific_heat_at_298_K_J_per_g_K": 0.257, "mean_on_site_force_constant_N_per_m": {"Ca": 56, "Pd": 89, "In": 84}, "rms_displacement_along_one_axis_at_298_K_Å": {"Ca": 0.111, "Pd": 0.097, "In": 0.098}, "rms_displacement_along_one_axis_at_0_K_Å": {"Ca": 0.056, "Pd": 0.041, "In": 0.04}, "rms_displacement_by_axis_at_298_K_Å": {"Ca": {"a": 0.111, "b": 0.1, "c": 0.12}, "Pd": {"a": 0.093, "b": 0.099, "c": 0.098}, "In": {"a": 0.097, "b": 0.106, "c": 0.09}}}, "structure": {"cell": {"a": 4.471, "b": 10.432, "c": 7.799}, "sites": [["Ca", "4c", 0, 0.0659, 0.25], ["Pd", "4c", 0, 0.7836, 0.25], ["In", "8f", 0, 0.3548, 0.0532]], "relaxed_in": "r²SCAN", "starting_structure": "a calculated one from the Materials Project"}, "ground_state": {"method": "r²SCAN", "program": "dft", "energy_above_hull_meV_per_atom": 0, "magnetic_order": "none"}, "notes_on_the_results": {"notes": ["The zone's boundary is listed only where a wave doubles the cell. The softest mode there has 63% of its kinetic energy on In and 29% on Pd, and moves the atoms mostly along b.", "The spectrum has no gap wider than 6 cm⁻¹."]}, "run_times": {"this_property": ["r²SCAN single point (8 atoms, 576 k-points): 29 s on 4 vCPUs (AMD EPYC).", "r²SCAN single point, 64 runs: from 26 s (8 atoms, 576 k-points) to 4.0 min (48 atoms, 96 k-points) on 16 vCPUs (AMD EPYC), summing to 1.9 h.", "phonopy, phonon spectrum and thermal properties from given force constants (8 atoms): 2 s on 4 vCPUs (AMD EPYC).", "phonopy, phonon density of states from given force constants (8 atoms): 2 s on 4 vCPUs (AMD EPYC).", "phonopy, phonon dispersion from given force constants (8 atoms): 1 s on 4 vCPUs (AMD EPYC).", "Together these used 31 vCPU-hours."]}}